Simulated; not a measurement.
{"formula": "HfTiMn2", "space_group": "P4/mmm", "property": "relaxed structure and formation energy", "method": {"name": "r²SCAN", "program": "dft", "known_error": "On magnetic metals in our tests, it missed measured formation enthalpies by 0.08 eV per atom and volumes by 2% on average. Its competing phases and elements may have used any of our builds. Put on one zero, their energies agreed within 0.13 meV per atom in nine of ten, but about one magnetic run in fifty ended in another state."}, "notes": ["A learned potential took the relaxation's first steps, and DFT finished it. No distortion of lower symmetry was looked for, except any that an order of spins or orbitals brings, so the crystal may be unstable against one.", "The values with spin–orbit coupling rest on a further run, with no atom moved and the spins started along c. All the others leave it out.", "The hull is built from a list of measured and predicted phases of these elements, in the same method. Most of those were relaxed by a learned potential and then loosely by DFT, which in a few left the potential's cell as it was.", "In our tests the cohesive energies of 22 transition metals missed by 0.4 eV per atom on average, and a compound carries its elements' errors in proportion.", "The states at the Fermi level are averaged over about 0.1 eV.", "The formation energy is relative to hcp Hf, ω-Ti (lower in r²SCAN than its usual form) and antiferromagnetic δ-Mn (lower in r²SCAN than its usual form).", "Our list of phases has no other structure of this formula, so none was compared.", "r²SCAN can give a metal moments that are too large, or that the real one lacks, and can choose the wrong order.", "r²SCAN's large moments on Mn made several metals' volumes over 5% too large in our tests."], "values": {"formation_energy_eV_per_atom": -0.033, "energy_above_hull_meV_per_atom": 111, "cohesive_energy_eV_per_atom": 4.41, "band_gap_eV": 0.0, "states_at_fermi_level_per_eV_per_atom": 1.31, "unenhanced_sommerfeld_coefficient_mJ_per_K2_per_mol_of_atoms": 3.08, "density_g_per_cm3": 8.57, "volume_Å3_per_atom": 16.3, "magnetic_order": "ferrimagnetic", "kind_of_order_is_decided_in_this_method": true, "net_moment_μB_per_formula_unit": 3.56, "formation_energy_with_spin_orbit_eV_per_atom": -0.041, "band_gap_with_spin_orbit_eV": 0.0, "states_at_fermi_level_with_spin_orbit_per_eV_per_atom": 1.28, "dimensions_of_bonding": 3, "is_polar": false, "nearest_neighbours_Å": {"Hf–Mn": 2.77, "Ti–Mn": 2.77}, "neighbours": {"Hf": "8 Mn at 2.77 Å, 4 Ti at 3.18 Å and 2 Hf at 3.23 Å", "Ti": "8 Mn at 2.77 Å, 4 Hf at 3.18 Å and 2 Ti at 3.23 Å", "Mn": "4 Hf at 2.77 Å, 4 Ti at 2.77 Å and 6 Mn (4 at 3.18 and 2 at 3.23 Å)"}, "lowest_mixture_of_other_formulas": [{"formula": "HfMn2", "space_group": "P6_3/mmc", "share_of_atoms": 0.75, "formation_energy_eV_per_atom": -0.192, "structure_is_from": "the Materials Project"}, {"formula": "Ti", "share_of_atoms": 0.25}], "energy_above_that_mixture_meV_per_atom": 111}, "structure": {"cell": {"a": 4.493, "c": 3.229}, "sites": [["Hf", "1a", 0, 0, 0], ["Ti", "1c", 0.5, 0.5, 0], ["Mn", "2e", 0, 0.5, 0.5]], "relaxed_in": "r²SCAN", "before_relaxation": {"source": "a calculated one from the Alexandria database", "space_group": "P4/mmm", "cell": {"a": 4.353, "c": 3.104}, "sites": [["Hf", "1a", 0, 0, 0], ["Ti", "1c", 0.5, 0.5, 0], ["Mn", "2e", 0, 0.5, 0.5]]}}, "run_times": {"relaxation_and_ground_state": ["The learned potential PET-OMat, first guess at the structure, which DFT may not use (4 atoms): 7 s on 4 vCPUs (AMD EPYC).", "r²SCAN single point, 2 runs (spin-polarised): 56 s (4 atoms, 144 k-points) and 4.2 min (8 atoms, 384 k-points, light settings) on 4 vCPUs (Intel Xeon).", "r²SCAN relaxation (4 atoms, 648 k-points, spin-polarised, 16 steps): 79 s on 4 vCPUs (Intel Xeon).", "r²SCAN relaxation, 4 runs (spin-polarised): from 29 s (8 atoms, 300 k-points, 7 steps) to 1.9 min (8 atoms, 1,664 k-points, 5 steps) on 16 vCPUs (Intel Xeon), summing to 4.0 min.", "r²SCAN single point, 10 runs (light settings): from 6 s (4 atoms, 686 k-points) to 47 s (8 atoms, 350 k-points, spin-polarised) on 4 vCPUs (Intel Xeon), summing to 3.5 min.", "r²SCAN single point, 2 runs (8 atoms, spin-polarised): 17 s (7×7×7 k-mesh, light settings) and 58 s (1,664 k-points) on 16 vCPUs (Intel Xeon).", "r²SCAN single point with band energies (4 atoms, 3,328 k-points, bands at 312 k-points, spin-polarised): 20 s on 16 vCPUs (Intel Xeon).", "r²SCAN single point with density of states (4 atoms, 2,662 k-points, spin-polarised): 22 s on 16 vCPUs (Intel Xeon).", "r²SCAN+SOC single point with density of states (4 atoms, 2,662 k-points): 48 s on 16 vCPUs (Intel Xeon).", "Together these used 2.5 vCPU-hours."]}}